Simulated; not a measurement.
{"formula": "RbTlFe2Br8", "space_group": "P-1", "property": "magnetic ground state among collinear orders", "method": {"name": "r²SCAN+U+rVV10 (U = 2.5 eV on Fe)", "program": "dft", "known_error": "On oxides and halides with a U in our tests, it told rightly whether a magnet has a net moment or is an antiferromagnet in 158 of 184, missed measured ordered moments by 0.3 μB on average, and gave an order to 10 of 11 that really have none. Its competing phases and elements may have used any of our builds. Put on one zero, their energies agreed within 0.13 meV per atom in nine of ten, but about one magnetic run in fifty ended in another state."}, "notes": ["The moments are spins alone, and a site's is that within a sphere whose radius is about 0.4 of its atom's shortest bond.", "A label such as Br3 counts that element's sites, in the structure's order.", "The values with spin–orbit coupling rest on a further run, with no atom moved and the spins started along c. All the others leave it out.", "In our tests on five chlorides and bromides, the gap in r²SCAN with a U was up to 1.5 eV too narrow."], "caution": "Some of these results are doubtful; see the notes after them.", "structure": {"cell": {"a": 6.22, "b": 6.567, "c": 11.11, "alpha": 89.44, "beta": 88.86, "gamma": 71.12}, "sites": [["Rb", "1a", 0, 0, 0], ["Tl", "1b", 0, 0, 0.5], ["Fe", "2i", 0.4781, 0.4177, 0.2554], ["Br", "2i", 0.1305, 0.6293, 0.7437], ["Br", "2i", 0.2724, 0.7891, 0.2543], ["Br", "2i", 0.3998, 0.2631, 0.4355], ["Br", "2i", 0.4111, 0.2618, 0.0759]], "relaxed_in": "r²SCAN+U+rVV10 (U = 2.5 eV on Fe)", "starting_structure": "a calculated one from the Alexandria database"}, "values": {"magnetic_order": "antiferromagnetic", "kind_of_order_is_decided_in_this_method": true, "net_moment_μB_per_formula_unit": 0.0, "site_moments_μB": {"Fe": [3.89, -3.89], "Br3": [0.13, -0.13], "Br4": [0.13, -0.13], "Br1": [0.13, -0.13], "Br2": [0.12, -0.12]}, "with_spin_orbit": {"sizes_of_spin_moments_μB": {"Fe": 3.88}}, "without_it_on_the_same_k_points": {"sizes_of_spin_moments_μB": {"Fe": 3.89}}, "list_of_orders_from_another_structure_or_filling": [{"order": "the ground state's order (spins opposed in none of the Fe–Fe pairs at 5.56 Å, none at 5.76 Å and half at 6.40 Å)", "energy_meV_per_magnetic_atom": -6.1}, {"order": "spins opposed in all of the Fe–Fe pairs at 5.56 Å, none at 5.76 Å and none at 6.40 Å", "energy_meV_per_magnetic_atom": -0.9}, {"order": "spins opposed in all of the Fe–Fe pairs at 5.56 Å, all at 5.76 Å and none at 6.40 Å", "energy_meV_per_magnetic_atom": -0.9}, {"order": "spins opposed in none of the Fe–Fe pairs at 5.56 Å, none at 5.76 Å and all at 6.40 Å", "energy_meV_per_magnetic_atom": -0.5}, {"order": "parallel spins", "energy_meV_per_magnetic_atom": 0}]}, "ground_state": {"method": "r²SCAN+U+rVV10", "program": "dft", "energy_above_hull_meV_per_atom": 37}, "notes_on_the_results": {"notes": ["By their coarse meshes of k-points, the list's energies can be several meV off.", "The runs in the list of orders had another structure, spin state or filling of the orbitals than the ground state, so their energies don't measure the coupling of its spins.", "The crystal's relaxation began in space group C2/m with 12 atoms in the primitive cell, and didn't keep that symmetry.", "Spins are parallel out to 6.22 Å, and opposed in all of the Fe–Fe pairs at 6.57 Å and in all at 7.44 Å. The spins form alternating (2 −1 0) layers, 2.4 Å apart.", "This is the lowest state found from 25 collinear starts. The list's distances and energies, per Fe, are from rougher runs with fewer k-points, on one structure from earlier in the search, far from the final one. With the two compared states relaxed and with the full k-points, this state lies 7.8 meV per Fe below parallel spins. The list leaves out further states, from −0.2 up.", "Parallel spins gain 27 meV per Fe by a distortion that changes the crystal's symmetry, to which an opposed order led, and the comparison allows for that."]}}